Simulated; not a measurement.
{"formula": "Pd2Cu2Al3", "space_group": "R-3m", "property": "Bader charges", "method": {"name": "r²SCAN, with Bader's analysis of the density", "program": "our DFT code", "known_error": "In our tests on over 100 crystals, our DFT code's and VASP's mean charges of an element differed by 0.01 e in the median, and by about 0.3 e at most, in perchlorates, where our DFT code's match a calculation with all the electrons."}, "notes": ["Sites are numbered by element in the order of the structure's list, and are given only where an element's atoms differ by 0.05 e or more.", "A Bader charge is not an oxidation state: in a salt it's usually smaller, and in an alloy it also counts how the atoms share the space.", "Our own script averages the atoms' charges, and gives any maximum of the density on a bond between two like atoms of a non-metal or metalloid to those atoms.", "Electrons between the atoms, as in an electride, count as an atom's unless the density has a maximum there."], "structure": {"cell": {"a": 4.203, "c": 18.612}, "sites": [["Pd", "6c", 0, 0, 0.2849], ["Cu", "6c", 0, 0, 0.1424], ["Al", "3a", 0, 0, 0], ["Al", "6c", 0, 0, 0.4276]], "relaxed_in": "r²SCAN", "starting_structure": "a calculated one from the Alexandria database"}, "values": {"mean_charges_e": {"Pd": -1.91, "Cu": -0.48, "Al": 1.6}, "charges_of_unlike_sites_e": {"Al1": 1.81, "Al2": 1.49}, "mean_basin_volumes_Å3": {"Pd": 21.7, "Cu": 14.4, "Al": 7.6}}, "ground_state": {"method": "r²SCAN", "program": "our DFT code", "energy_above_hull_meV_per_atom": 60, "magnetic_order": "none"}, "run_times": {"this_property": ["Our DFT code, r²SCAN single point with Bader charges (7 atoms, 1,323 k-points): 27 s on 4 vCPUs (AMD EPYC)."]}}